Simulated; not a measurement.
{"formula": "MgAg2Sn", "space_group": "P4/mmm", "property": "relaxed structure and formation energy", "method": {"name": "r²SCAN", "program": "dft", "known_error": "On alloys and other crystals with few anions or none in our tests, it missed measured formation enthalpies by 0.05 eV per atom and volumes by 1.5% on average. Its competing phases and elements may have used any of our builds. Put on one zero, their energies agreed within 0.13 meV per atom in nine of ten, but about one magnetic run in fifty ended in another state."}, "notes": ["A learned potential took the relaxation's first steps, and DFT finished it. No distortion of lower symmetry was looked for, except any that an order of spins or orbitals brings, so the crystal may be unstable against one.", "The values with spin–orbit coupling rest on a further run, with no atom moved. All the others leave it out.", "The hull is built from a list of measured and predicted phases of these elements, in the same method. Most of those were relaxed by a learned potential and then loosely by DFT, which in a few left the potential's cell as it was.", "In our tests the cohesive energies of 22 transition metals missed by 0.4 eV per atom on average, and a compound carries its elements' errors in proportion.", "The states at the Fermi level are averaged over about 0.1 eV.", "The formation energy is relative to hcp Mg, fcc Ag and grey Sn.", "r²SCAN puts grey tin, the reference for Sn, about 0.1 eV per atom too far below white tin, the metal (against the real difference in Mehl et al., arXiv:2010.07168). So a metal's formation energy can be about 0.1 eV too high for each Sn atom, as our fit to measured intermetallics also finds, with a wide scatter. That changes its energy above the hull only where elemental Sn is a competing phase."], "caution": "Some of these results are doubtful; see the notes after them.", "structure": {"cell": {"a": 4.305, "c": 4.193}, "sites": [["Mg", "1a", 0, 0, 0], ["Ag", "2e", 0, 0.5, 0.5], ["Sn", "1c", 0.5, 0.5, 0]], "relaxed_in": "r²SCAN", "before_relaxation": {"source": "a calculated one from the Alexandria database", "space_group": "P4/mmm", "cell": {"a": 4.334, "c": 4.249}, "sites": [["Mg", "1a", 0, 0, 0], ["Ag", "2e", 0, 0.5, 0.5], ["Sn", "1c", 0.5, 0.5, 0]]}}, "values": {"formation_energy_eV_per_atom": -0.078, "energy_above_hull_meV_per_atom": 44, "cohesive_energy_eV_per_atom": 2.76, "band_gap_eV": 0.0, "states_at_fermi_level_per_eV_per_atom": 0.28, "unenhanced_sommerfeld_coefficient_mJ_per_K2_per_mol_of_atoms": 0.65, "density_g_per_cm3": 7.67, "volume_Å3_per_atom": 19.43, "magnetic_order": "none", "formation_energy_with_spin_orbit_eV_per_atom": -0.078, "band_gap_with_spin_orbit_eV": 0.0, "states_at_fermi_level_with_spin_orbit_per_eV_per_atom": 0.28, "dimensions_of_bonding": 3, "is_polar": false, "nearest_neighbours_Å": {"Ag–Sn": 3.0, "Mg–Ag": 3.0}, "neighbours": {"Mg": "8 Ag at 3.00 Å and 4 Sn at 3.04 Å [cuboctahedron]", "Ag": "4 Mg at 3.00 Å, 4 Sn at 3.00 Å and 4 Ag at 3.04 Å [cuboctahedron]", "Sn": "8 Ag at 3.00 Å and 4 Mg at 3.04 Å [cuboctahedron]"}, "lowest_mixture_of_other_formulas": [{"formula": "MgAg3", "space_group": "Cmcm", "share_of_atoms": 0.5, "formation_energy_eV_per_atom": -0.13, "structure_is_by_analogy": true}, {"formula": "MgAgSn", "space_group": "F-43m", "share_of_atoms": 0.375, "formation_energy_eV_per_atom": -0.153, "structure_is_by_analogy": true}, {"formula": "Sn", "share_of_atoms": 0.125}], "energy_above_that_mixture_meV_per_atom": 44}, "notes_on_the_results": {"notes": ["Learned potentials relaxed some other structures of this formula and put them higher, and DFT didn't calculate them, so one may still be lower. The nearest is in space group Fm-3m, and is estimated to lie about 30 meV per atom higher.", "The relaxed crystal is itself among the listed phases, one from Alexandria.", "No lower state came from starting with parallel spins."]}, "run_times": {"relaxation_and_ground_state": ["The learned potential PET-MAD, first guess at the structure, which DFT may not use (4 atoms): 16 s on 4 vCPUs (AMD EPYC).", "r²SCAN single point, 4 runs (4 atoms): from 9 s (108 k-points, spin-polarised) to 15 s (384 k-points, spin-polarised, light settings) on 4 vCPUs (Intel Xeon), summing to 46 s.", "r²SCAN relaxation (4 atoms, 432 k-points, 4 steps): 19 s on 4 vCPUs (Intel Xeon).", "r²SCAN relaxation (4 atoms, 2,662 k-points, 5 steps): 17 s on 16 vCPUs (Intel Xeon).", "r²SCAN single point with band energies (4 atoms, 588 k-points, bands at 250 k-points): 20 s on 4 vCPUs (Intel Xeon).", "r²SCAN single point with density of states (4 atoms, 2,000 k-points): 33 s on 4 vCPUs (Intel Xeon).", "r²SCAN+SOC single point with density of states (4 atoms, 2,000 k-points): 25 s on 16 vCPUs (Intel Xeon).", "Together these used 20 vCPU-minutes."]}}